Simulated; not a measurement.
{"formula": "Sr2Ag7In", "space_group": "P-4m2", "property": "Bader charges", "method": {"name": "r²SCAN, with Bader's analysis of the density", "program": "our DFT code", "known_error": "In our tests on over 100 crystals, our DFT code's and VASP's mean charges of an element differed by 0.01 e in the median, and by about 0.3 e at most, in perchlorates, where our DFT code's match a calculation with all the electrons."}, "notes": ["Sites are numbered by element in the order of the structure's list, and are given only where an element's atoms differ by 0.05 e or more.", "A Bader charge is not an oxidation state: in a salt it's usually smaller, and in an alloy it also counts how the atoms share the space.", "Our own script averages the atoms' charges, and gives any maximum of the density on a bond between two like atoms of a non-metal or metalloid to those atoms.", "Electrons between the atoms, as in an electride, count as an atom's unless the density has a maximum there."], "values": {"mean_charges_e": {"Sr": 1.42, "Ag": -0.43, "In": 0.17}, "charges_of_unlike_sites_e": {"Ag1": -0.23, "Ag2": -0.22, "Ag3": -0.3, "Ag4": -0.62, "Ag5": -0.51}, "mean_basin_volumes_Å3": {"Sr": 20.5, "Ag": 24.5, "In": 24.4}}, "structure": {"cell": {"a": 4.365, "c": 12.431}, "sites": [["Sr", "2g", 0, 0.5, 0.2434], ["Ag", "1a", 0, 0, 0], ["Ag", "1b", 0.5, 0.5, 0], ["Ag", "1c", 0.5, 0.5, 0.5], ["Ag", "2g", 0, 0.5, 0.6442], ["Ag", "2g", 0, 0.5, 0.862], ["In", "1d", 0, 0, 0.5]], "relaxed_in": "r²SCAN", "starting_structure": "a calculated one from the Alexandria database"}, "ground_state": {"method": "r²SCAN", "program": "our DFT code", "energy_above_hull_meV_per_atom": 66, "magnetic_order": "none"}, "run_times": {"this_property": ["Our DFT code, r²SCAN single point with Bader charges (10 atoms, 384 k-points): 53 s on 4 vCPUs (Intel Xeon)."]}}